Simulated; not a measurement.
{"formula": "W2RuIr", "space_group": "Pmma", "property": "orbital make-up of the electronic states", "method": {"name": "r²SCAN, with Löwdin's projections of the states", "program": "our DFT code", "known_error": "In our tests on 61 crystals, our DFT code and VASP agreed within 0.05 eV on a centre and 1 point on a share nine times in ten, but another choice of orbitals often changes a share by 10 to 60% of itself, and typically moves a centre by 0.1 eV, or by 0.3 for an early metal's d and 0.7 for a metal's p."}, "notes": ["Our DFT code projects the states on free atoms' orbitals, made orthogonal by Löwdin's method, and our own script averages over energy, so counts and shares are approximate.", "A shell's centre is the mean energy of the middle 80% of its filled states, over all its element's atoms, and its marks are the means around their 10% and 90% points. Its count includes its share of the bonds, so a formally empty shell has one too.", "Energies are from the Fermi level, and states are counted down to −12 eV, or −17 for W 5d. A shell may have gaps between its marks, so its centre is a mean and needn't be a level. Weight in a distant band can pull a mark far out, and the centre too.", "Densities of states are of both spins, and are converged to about 5%, except beside narrow peaks and in dips. Those at the Fermi level are averaged over about 0.1 eV, so beside a steep edge they take in its tail.", "The rest of the states lies in shells that aren't named, such as most elements' outer s, or in no orbital, as between the atoms. Most metals' empty p shells aren't projected on, so their neighbours' counts and shares take in part of that weight.", "These states are calculated without spin–orbit coupling, which would split Ir 5d and W 5d."], "structure": {"cell": {"a": 3.922, "b": 3.852, "c": 7.843}, "sites": [["W", "2e", 0.25, 0, 0.1239], ["W", "2e", 0.25, 0, 0.6265], ["Ru", "2f", 0.25, 0.5, 0.8733], ["Ir", "2f", 0.25, 0.5, 0.3759]], "relaxed_in": "r²SCAN", "starting_structure": "a calculated one from the Alexandria database"}, "values": {"filled_shells": {"W 5d": {"electrons_per_atom": 4.9, "centre_eV": -3.04, "lower_mark_eV": -5.8, "upper_mark_eV": -0.7}, "Ru 4d": {"electrons_per_atom": 7.2, "centre_eV": -2.79, "lower_mark_eV": -5.3, "upper_mark_eV": -0.7}, "Ir 5d": {"electrons_per_atom": 7.8, "centre_eV": -3.63, "lower_mark_eV": -6.0, "upper_mark_eV": -1.1}}, "states_at_the_fermi_level_per_eV_per_atom": 0.73, "mean_states_per_eV_per_atom_in_ranges_from_the_fermi_level": {"−1.5 to 0 eV": 1.02, "−0.3 to 0 eV": 0.82, "0 to 0.3 eV": 0.6, "0 to 1.5 eV": 0.61}, "shares_at_the_fermi_level_percent": {"W 5d": 44, "Ru 4d": 30, "Ir 5d": 17, "the rest": 10}, "states_at_the_fermi_level_per_eV_per_atom_of_its_element": {"W 5d": 0.63, "Ru 4d": 0.87, "Ir 5d": 0.49}}, "ground_state": {"method": "r²SCAN", "program": "our DFT code", "energy_above_hull_meV_per_atom": 90, "magnetic_order": "none"}, "notes_on_the_results": {"notes": ["Within 1.5 eV of the Fermi level the density of states, per eV and atom and averaged over about 0.1 eV, is highest (1.27) at −1.35 eV. Within 1.5 eV of the Fermi level it is lowest (0.39) at +0.70 eV."]}, "run_times": {"this_property": ["Our DFT code, r²SCAN single point with density of states (8 atoms, 405 k-points, 2,601-point k-mesh for the density of states): 18 s on 16 vCPUs (AMD EPYC)."]}}